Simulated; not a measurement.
{"formula": "Rb3Y3SnSe8", "space_group": "R-3m", "property": "relaxed structure and formation energy", "method": {"name": "r²SCAN+rVV10", "program": "dft"}, "notes": ["A learned potential took the relaxation's first steps, and DFT finished it. No distortion of lower symmetry was looked for, except any that an order of spins or orbitals brings, so the crystal may be unstable against one.", "The values with spin–orbit coupling rest on a further run, with no atom moved. All the others leave it out.", "The hull is built from a list of measured and predicted phases of these elements, in the same method. Most of those were relaxed by a learned potential and then loosely by DFT, which in a few left the potential's cell as it was.", "In our tests the cohesive energies of 22 transition metals missed by 0.4 eV per atom on average, and a compound carries its elements' errors in proportion.", "A label such as Se1 counts that element's sites, in the structure's order.", "Our list of phases has no other structure of this formula, so none was compared.", "With spin–orbit coupling a gap in r²SCAN+rVV10 is usually too narrow, so it needn't be nearer the real one than the gap without."], "caution": "Some of these results are doubtful; see the notes after them.", "structure": {"cell": {"a": 8.233, "c": 24.199}, "sites": [["Rb", "9d", 0.5, 0, 0.5], ["Y", "9e", 0.5, 0, 0], ["Sn", "3a", 0, 0, 0], ["Se", "6c", 0, 0, 0.268], ["Se", "18h", 0.1599, 0.8401, 0.064]], "relaxed_in": "r²SCAN+rVV10", "before_relaxation": {"source": "a calculated one from the Alexandria database", "space_group": "R-3m", "cell": {"a": 8.331, "c": 24.557}, "sites": [["Rb", "9d", 0.5, 0, 0.5], ["Y", "9e", 0.5, 0, 0], ["Sn", "3a", 0, 0, 0], ["Se", "6c", 0, 0, 0.2686], ["Se", "18h", 0.1606, 0.8394, 0.0634]]}}, "values": {"formation_energy_eV_per_atom": -1.691, "energy_above_hull_meV_per_atom": 32, "cohesive_energy_eV_per_atom": 4.4, "band_gap_eV": 0.38, "gap_is_direct": true, "least_direct_gap_eV": 0.38, "density_g_per_cm3": 4.47, "volume_Å3_per_atom": 31.57, "magnetic_order": "none", "formation_energy_with_spin_orbit_eV_per_atom": -1.69, "band_gap_with_spin_orbit_eV": 0.26, "least_direct_gap_with_spin_orbit_eV": 0.26, "dimensions_of_bonding": 3, "is_polar": false, "nearest_neighbours_Å": {"Sn–Se": 2.76, "Y–Se": 2.85, "Rb–Se": 3.41}, "neighbours": {"Rb": "6 Se at 3.41 Å", "Y": "6 Se (2 at 2.85 and 4 at 2.88 Å) [YSe₆ octahedron, angles 84 to 96°]", "Sn": "6 Se at 2.76 Å [SnSe₆ octahedron]", "Se1": "3 Y at 2.85 Å and 3 Rb at 3.41 Å", "Se2": "1 Sn at 2.76 Å, 2 Y at 2.88 Å and 2 Rb at 3.41 Å"}, "lowest_mixture_of_other_formulas": [{"formula": "RbYSe2", "space_group": "R-3m", "share_of_atoms": 0.8, "formation_energy_eV_per_atom": -2.043, "structure_is_by_analogy": true}, {"formula": "SnSe2", "space_group": "P-3m1", "share_of_atoms": 0.2, "formation_energy_eV_per_atom": -0.443, "structure_is_from": "the Materials Project"}], "energy_above_that_mixture_meV_per_atom": 32}, "notes_on_the_results": {"notes": ["With a gap as narrow as this crystal's, r²SCAN+rVV10 can put the wrong valley lowest, as it does in Ge.", "Through its 6 Se, Y shares edges with 4 Y and 2 Sn. Through its 6 Se, Sn shares edges with 6 Y. That count leaves out Rb.", "The formation energy is relative to bcc Rb, hcp Y (ferromagnetic in r²SCAN+rVV10, unlike the real metal; the moments lower that metal by about 40 meV per Y atom), grey Sn and trigonal Se.", "No moments survive from a start with parallel spins.", "The band gap is direct, at Γ.", "Spin–orbit coupling changes the gap by at most a third, and on average narrows the direct gaps by under a third of the least one, so the bands are taken not to be inverted by it.", "In r²SCAN+rVV10, a gap as narrow as this crystal's is often half the real one, or less."], "on_the_method": {"known_error": "On compounds with a large volume per atom in our tests, it missed measured formation enthalpies by 0.06 eV per atom and volumes by 1.7% on average. Its competing phases and elements may have used any of our builds. Put on one zero, their energies agreed within 0.13 meV per atom in nine of ten, but about one magnetic run in fifty ended in another state."}}, "run_times": {"relaxation_and_ground_state": ["The learned potential PET-MAD, first guess at the structure, which DFT may not use (15 atoms): 9 s on 4 vCPUs (AMD EPYC).", "r²SCAN+rVV10 single point, 5 runs (15 atoms): from 17 s (25 k-points, light settings) to 40 s (108 k-points) on 4 vCPUs (Intel Xeon), summing to 2.2 min.", "r²SCAN+rVV10 single point (15 atoms, 128 k-points): 14 s on 16 vCPUs (Intel Xeon).", "r²SCAN+rVV10 relaxation (15 atoms, 50 k-points, 5 steps): 16 s on 16 vCPUs (Intel Xeon).", "r²SCAN+rVV10 single point with band energies (15 atoms, 4×4×4 k-mesh, bands at 48 k-points): 18 s on 16 vCPUs (Intel Xeon).", "r²SCAN+rVV10 single point with band energies (15 atoms, 4×4×4 k-mesh, bands at 3 k-points): 32 s on 4 vCPUs (Intel Xeon).", "r²SCAN+rVV10+SOC single point with band energies, 2 runs (15 atoms, 25 k-points): 21 s (bands at 8 k-points) and 25 s (with a search for the band edges over many further k-points) on 16 vCPUs (Intel Xeon).", "Together these used 37 vCPU-minutes."]}}